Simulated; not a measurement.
{"formula": "Sr2As3", "space_group": "Pnna", "property": "relaxed structure and formation energy", "method": {"name": "r²SCAN+rVV10", "program": "dft"}, "notes": ["A learned potential took the relaxation's first steps, and DFT finished it. No distortion of lower symmetry was looked for, except any that an order of spins or orbitals brings, so the crystal may be unstable against one.", "The hull is built from a list of measured and predicted phases of these elements, in the same method. Most of those were relaxed by a learned potential and then loosely by DFT, which in a few left the potential's cell as it was.", "The states at the Fermi level are averaged over about 0.1 eV.", "A label such as Sr1 counts that element's sites, in the structure's order.", "The formation energy is relative to fcc Sr (ferromagnetic in r²SCAN+rVV10, unlike the real metal; the moments lower that metal by about 8 meV per Sr atom) and grey As."], "structure": {"cell": {"a": 14.237, "b": 6.162, "c": 6.093}, "sites": [["Sr", "4c", 0.25, 0, 0.0299], ["Sr", "4d", -0.0007, 0.25, 0.25], ["As", "4d", 0.415, 0.25, 0.25], ["As", "8e", 0.1647, 0.0371, 0.5453]], "relaxed_in": "r²SCAN+rVV10", "before_relaxation": {"source": "a guess, made by putting other elements into another crystal's structure, and relaxing or resizing it with learned potentials", "space_group": "Pnna", "cell": {"a": 14.28, "b": 6.219, "c": 6.122}, "sites": [["Sr", "4c", 0.25, 0, 0.0303], ["Sr", "4d", 0.0001, 0.25, 0.25], ["As", "4d", 0.4164, 0.25, 0.25], ["As", "8e", 0.1663, 0.0353, 0.5438]]}}, "values": {"formation_energy_eV_per_atom": -1.04, "energy_above_hull_meV_per_atom": 56, "cohesive_energy_eV_per_atom": 3.65, "band_gap_eV": 0.0, "states_at_fermi_level_per_eV_per_atom": 0.25, "unenhanced_sommerfeld_coefficient_mJ_per_K2_per_mol_of_atoms": 0.59, "density_g_per_cm3": 4.97, "volume_Å3_per_atom": 26.73, "magnetic_order": "none", "dimensions_of_bonding": 3, "is_polar": false, "nearest_neighbours_Å": {"As–As": 2.47, "Sr–As": 3.11}, "neighbours": {"Sr1": "10 As at 3.11 to 3.55 Å", "Sr2": "8 As at 3.18 to 3.31 Å", "As1": "2 As at 2.77 Å (132° apart) and 6 Sr (2 at 3.11, 2 at 3.27 and 2 at 3.31 Å)", "As2": "2 As at 2.47 and 2.77 Å (107° apart) and 6 Sr at 3.13 to 3.55 Å"}, "lowest_mixture_of_other_formulas": [{"formula": "Sr3As4", "space_group": "Fdd2", "share_of_atoms": 0.84, "formation_energy_eV_per_atom": -1.163, "structure_is_from": "the Materials Project"}, {"formula": "SrAs3", "space_group": "C2/m", "share_of_atoms": 0.16, "formation_energy_eV_per_atom": -0.746, "structure_is_from": "the Materials Project"}], "energy_above_that_mixture_meV_per_atom": 56}, "notes_on_the_results": {"notes": ["Through its 10 As, Sr1 shares faces with 8 Sr, edges with 8 Sr, and corners with 4 Sr. Through its 8 As, Sr2 shares faces with 6 Sr, edges with 6 Sr, and corners with 8 Sr.", "Another structure of this formula, one built by analogy with a form of Sr₂Sb₃, in space group P2_1/c, lies 54 meV per atom below the crystal. That structure has a formation energy of −1.094 eV per atom and 26.9 Å³ per atom, and is listed with 40 atoms in its primitive cell. On its own mesh of k-points, that structure's gap is 0.8 eV in r²SCAN+rVV10 (a full calculation, which looks between those k-points, may find it up to 1 eV narrower, or closed).", "The relaxed crystal is itself among the listed phases, one built by analogy with a form of Sr₂Bi₃.", "No moments survive from a start with parallel spins.", "Its electrons could fill whole bands, but these overlap the next by at least 1.58 eV."], "on_the_method": {"known_error": "On compounds with a large volume per atom in our tests, it missed measured formation enthalpies by 0.06 eV per atom and volumes by 1.7% on average. Its competing phases and elements may have used any of our builds. Put on one zero, their energies agreed within 0.13 meV per atom in nine of ten, but about one magnetic run in fifty ended in another state."}}, "run_times": {"relaxation_and_ground_state": ["The learned potential PET-MAD, first guess at the structure, which DFT may not use (20 atoms): 10 s on 4 vCPUs (AMD EPYC).", "r²SCAN+rVV10 single point (20 atoms, 18 k-points, spin-polarised): 32 s on 4 vCPUs (AMD EPYC).", "r²SCAN+rVV10 single point, 3 runs (20 atoms): from 9 s (64 k-points, light settings) to 26 s (168 k-points) on 16 vCPUs, summing to 51 s.", "r²SCAN+rVV10 relaxation (20 atoms, 72 k-points, 6 steps): 29 s on 16 vCPUs (AMD EPYC).", "r²SCAN+rVV10 single point with band energies (20 atoms, 100 k-points, bands at 102 k-points): 38 s on 16 vCPUs (Intel Xeon).", "Together these used 34 vCPU-minutes."]}}